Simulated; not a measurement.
{"series": "cyclo[CCH2CHCHCHCHCH2CH]*, on the clean faces of conductors", "what_changes": "the face", "about": "These values are gathered from the members' own records, and the series may have further members that aren't given here. A pair of members is compared in the methods that have both. The methods disagree on it if two put it in opposite orders, each by more than any stated margin, and it's otherwise too close to tell if one is within that margin. Signs are counted likewise. A percentage is null where the mean size is within the margin. Agreement between methods doesn't show that they're right.", "quantities": [{"quantity": "the energy of 8 CH4(g) → cyclo[CCH2CHCHCHCHCH2CH]* + 11.5 H2(g), in eV", "methods_and_checks": ["Plane-wave PAW DFT. rev-vdW-DF2 made the structures and vibrations, from starts that learned potentials proposed, and r²SCAN+rVV10, optB88-vdW and RPBE are single points on those structures. optB88-vdW is close kin to rev-vdW-DF2, so their agreement shows little, and RPBE has no dispersion, so it binds large fragments too weakly. A star marks what is adsorbed. Each fragment is alone in its cell on a clean face, where a film that grows is crowded and rough. Energies are electronic, with no zero-point energy unless they say so. Against 9 binding energies of H, O and small molecules on Ru, Rh and Ir, derived from measurements, the mean absolute error was 0.33 eV (29% of the mean size) in rev-vdW-DF2, 0.49 (43%) in r²SCAN+rVV10, 0.33 (29%) in optB88-vdW and 0.29 (25%) in RPBE. In rev-vdW-DF2, all of them were too strong. RPBE's error is mostly that of NH₃ and two alkanes, which it binds too weakly or not at all. In rev-vdW-DF2, 7 differences between them of over 0.2 eV (0.61 on average) were 25% off, and 100% had the right sign. So rev-vdW-DF2 missed our pass mark (0.2 eV and 25%, with differences under 50% off and 85% right in sign). Trends between faces are barely tested. No measured case had a halogen, a precursor or a large ligand, or was on Mo or a compound."], "members": [{"member": "θ-CuAl₂(001)", "rev-vdW-DF2": 8.29, "r²SCAN+rVV10": 9.39, "optB88-vdW": 8.09, "RPBE": 10.34}, {"member": "θ-CuAl₂(101)", "note": "It moves an atom of the slab by 0.84 Å, so it doesn't simply lie on the face as that was cut.", "rev-vdW-DF2": 8.57, "r²SCAN+rVV10": 9.61, "optB88-vdW": 8.5, "RPBE": 11.09}], "agreement": {"margin": 0.05, "all methods but RPBE": {"on_each_member's_sign": {"agree": 2, "disagree": 0}, "on_each_pair's_order": {"agree": 1, "disagree": 0}}, "all methods": {"on_each_member's_sign": {"agree": 2, "disagree": 0}, "on_each_pair's_order": {"agree": 1, "disagree": 0}}, "r²SCAN+rVV10 against rev-vdW-DF2": {"on_each_member's_sign": {"agree": 2, "disagree": 0}, "on_each_pair's_order": {"agree": 1, "disagree": 0}, "mean_difference": 1.07, "mean_absolute_difference_as_percent_of_the_mean_size": 12.7, "mean_absolute_difference_in_changes_between_members_as_percent_of_their_mean_size": 21.4}, "optB88-vdW against rev-vdW-DF2": {"on_each_member's_sign": {"agree": 2, "disagree": 0}, "on_each_pair's_order": {"agree": 1, "disagree": 0}, "mean_difference": -0.135, "mean_absolute_difference_as_percent_of_the_mean_size": 1.6, "mean_absolute_difference_in_changes_between_members_as_percent_of_their_mean_size": 46.4}, "RPBE against rev-vdW-DF2": {"on_each_member's_sign": {"agree": 2, "disagree": 0}, "on_each_pair's_order": {"agree": 1, "disagree": 0}, "mean_difference": 2.29, "mean_absolute_difference_as_percent_of_the_mean_size": 27.1, "mean_absolute_difference_in_changes_between_members_as_percent_of_their_mean_size": 167.9}}}]}